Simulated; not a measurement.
{"formula": "Cu6MnWSe8", "space_group": "P-4m2", "property": "magnetocrystalline anisotropy and orbital moments", "method": {"name": "r²SCAN with spin–orbit coupling, in the projected form, by second variation, summed by tetrahedra", "program": "dft", "known_error": "On 20 ferromagnetic metals in our tests, given their measured structures and orders, it had the measured easy direction for 16 and the anisotropy constant within a factor of two for 10, but another order can reverse its sign. r²SCAN has no unique form for spins that can tilt. On 60 random magnets with small cells, in the DFT code but with smearing, older PAW data and coarser k-meshes, the spin–orbit part in its multicollinear form, which we trust less, differed from the projected form's by a median of 21%, and had the other sign for 6. In the projected form, second variation came within 10% of self-consistent runs for 56 of the 58 of those that had both."}, "notes": ["With so heavy an element, second variation can be a third off a self-consistent result.", "The anisotropy is for 0 K, and includes the dipolar energy. We haven't tested the orbital moments against measurements.", "An element's sites are numbered as they come in the structure.", "The remaining notes are on the crystal's structure and ground state.", "Without a U, r²SCAN can turn an insulating sulfide or selenide with moments into a metal, as r²SCAN did GaV₄S₈ in our tests, though most such metals had no gap in HSE06 either.", "r²SCAN can give a metal moments that are too large, or that the real one lacks, and can choose the wrong order."], "caution": "Some of these results are doubtful; see the notes after them.", "structure": {"cell": {"a": 7.9, "c": 5.591}, "sites": [["Cu", "1a", 0, 0, 0], ["Cu", "1b", 0.5, 0.5, 0], ["Cu", "4i", 0.2507, 0.2507, 0.5], ["Mn", "1c", 0.5, 0.5, 0.5], ["W", "1d", 0, 0, 0.5], ["Se", "4j", 0.2479, 0, 0.2531], ["Se", "4k", 0.2493, 0.5, 0.2505]], "relaxed_in": "r²SCAN", "starting_structure": "a calculated one, made by putting other elements into a structure from the Materials Project or the Crystallography Open Database and relaxing it with the learned potential PET-OMat"}, "values": {"anisotropy_constant_MJ_per_m3": -0.046, "anisotropy_energy_meV_per_magnetic_atom": -0.1, "easy_plane_at_right_angles_to": "c", "direction_is_clear_of_the_k_point_error": false, "spin_magnetisation_T": 0.1, "orbital_moments_μB": {"spins along c": {"Cu2": 0.013, "Mn": 0.039, "Se2": 0.014}, "spins along [110]": {"Cu2": 0.004, "Mn": 0.041, "Se2": 0.017}}}, "ground_state": {"method": "r²SCAN", "program": "dft", "energy_above_hull_meV_per_atom": 10, "magnetic_order": "ferromagnetic"}, "notes_on_the_results": {"notes": ["Spin–orbit coupling is added to the collinear state by second variation. In r²SCAN the spin moments within atomic spheres are Cu2 −0.15, Cu3 −0.04, Mn 3.49, Se2 −0.08 μB.", "The spins come out lying in the plane at right angles to c. Along c they cost 0.101 meV per magnetic atom more, so K = −0.046 MJ/m³, to within about 0.040 from the k-points and how they are summed. K is too near its error, so which direction is easier isn't settled.", "In meV per magnetic atom, the energy along [110] less that along c is made of −0.205 from spin–orbit coupling in second variation with smearing, +0.103 from removing the smearing and +0.001 from the dipolar fields between the atoms (without a sample's shape). Half the change in each element's spin–orbit energy is Cu −0.058, Mn +0.080, W −0.039, Se −0.161. That splits what two elements cause together equally between them, and would add up to the first part if second order were exact. The shares leave out what removing the smearing adds, so they are at best a rough guide to which element causes the anisotropy.", "Orbital moments are means over a site's atoms, projected on orthogonalised (Löwdin) atomic orbitals, in second variation, and positive where parallel to the atom's spin.", "The anisotropy field 2|K|/M would be 1.16 T, but no field, magnetic hardness or energy product is given as a value, since K's sign isn't settled.", "The dipolar part is summed over the spin density of the run without spin–orbit coupling. It leaves out each atom's field on itself, taking an atom to be all the points that lie nearest to it.", "In its projected form, r²SCAN sees the spin density only along the direction that is being tested, so a tilt of the spins away from that direction has no exchange field.", "The finest k-mesh has 1,400 points. The directions' energies are summed on it by tetrahedra, which have no smearing but converge more slowly with the k-mesh. The density, the spin and orbital moments and the elements' shares have a Gaussian smearing of 0.1 eV. The PAW data and the cutoff, of 528 eV, are the defaults of the DFT code.", "The remaining notes are on the crystal's structure and ground state.", "The Mn ions lie on a symmetry axis and, by a rough count from the net moment, may have their d level partly filled. Uniform strains that split it led to no clearly lower state, but no run started from a Jahn–Teller distortion that alternates from ion to ion. So r²SCAN could have missed a gap that needs such a distortion, or an order of the orbitals or charges."]}, "run_times": {"this_property": ["r²SCAN single point (16 atoms, 175 k-points, spin-polarised): 90 s on 8 vCPUs (Intel Xeon).", "NumPy and SciPy, dipolar sum over the spin density: 15 s on 8 vCPUs (Intel Xeon).", "r²SCAN single point with force-theorem magnetic anisotropy, continued from the converged state (16 atoms, 175 k-points, 1,400-point k-mesh for the non-self-consistent bands, spin-polarised): 16 min on 8 vCPUs (Intel Xeon).", "Together these used 2.4 vCPU-hours."]}}